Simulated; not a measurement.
{"material": "amorphous Si₅₇B₂₃La₂₀ oxide", "nominal_atomic_percent": {"B": 8.26, "La": 7.18, "O": 64.09, "Si": 20.47}, "how_its_cells_were_made": "The learned potential PET-MAD-S 1.6 cooled 6 melts of about 103 atoms (starting temperature 3800 to 4400 K) at 100 to 120 K/ps, with its pressure corrected to DFT's, to 45% of their starting temperature, and then to 300 K in a few ps. VASP, in r²SCAN+rVV10 without spin, then relaxed each glass's atoms and volume at 0 K. Springs kept the hot anions from pairing. So fast a quench leaves more disorder than a real glass has, and the composition may really crystallise or unmix.", "cell": "Number 4 of 6. One cell's values scatter about the glass's.", "atoms_in_the_cell": {"B": 8, "La": 8, "O": 66, "Si": 21}, "structure": {"method": "A learned potential's quench, last relaxed in r²SCAN+rVV10 by our DFT code.", "cubic_cell_side_angstrom": 11.335, "positions_angstrom": {"B": [[2.05, 2.52, 7.15], [0.27, 6.45, 3.75], [10.29, 10.66, 1.71], [2.22, 0.21, 1.2], [9.73, 3.28, 8.26], [0.31, 10.97, 10.99], [5.52, 8.22, 7.45], [4.14, 3.37, 6.11]], "La": [[4.84, 4.05, 2.49], [1.5, 10.59, 6.88], [9.71, 9.03, 5.44], [10.37, 5.22, 6.0], [9.08, 2.77, 2.11], [2.69, 6.73, 5.17], [7.82, 7.72, 9.28], [9.1, 6.88, 1.46]], "O": [[3.91, 4.69, 6.53], [4.89, 10.8, 5.56], [2.55, 1.26, 2.01], [4.99, 8.29, 8.83], [6.95, 1.56, 10.18], [2.49, 6.37, 7.75], [1.27, 1.49, 7.32], [7.96, 9.93, 4.44], [2.86, 10.36, 1.48], [10.33, 6.9, 3.88], [3.1, 9.54, 10.33], [5.39, 10.77, 9.97], [1.94, 5.32, 1.06], [9.69, 3.49, 4.52], [9.23, 6.14, 10.28], [10.25, 4.56, 8.44], [9.94, 0.93, 5.02], [0.69, 3.12, 1.75], [1.27, 7.09, 2.99], [10.8, 10.29, 0.51], [0.8, 5.45, 4.52], [3.8, 4.46, 9.21], [9.05, 2.69, 9.22], [6.47, 7.41, 2.24], [7.44, 8.33, 0.12], [2.53, 7.8, 0.87], [0.36, 6.49, 9.21], [10.82, 0.37, 2.46], [5.22, 3.11, 5.35], [10.47, 10.41, 7.25], [6.36, 9.49, 7.33], [4.82, 3.81, 0.26], [9.26, 1.44, 0.18], [4.37, 1.93, 9.74], [4.94, 8.73, 3.84], [3.3, 2.38, 6.49], [2.32, 3.18, 10.94], [5.92, 0.83, 7.82], [7.93, 0.9, 2.92], [7.68, 2.25, 5.7], [9.27, 9.93, 2.25], [9.62, 8.88, 9.12], [8.73, 6.92, 6.58], [0.26, 10.39, 4.67], [6.87, 7.09, 4.76], [6.31, 6.98, 7.39], [1.57, 8.79, 8.28], [2.85, 3.45, 3.37], [8.86, 0.06, 9.19], [6.89, 3.72, 3.54], [8.69, 4.84, 1.58], [1.73, 3.82, 7.6], [4.59, 6.14, 3.72], [4.87, 8.79, 0.68], [0.38, 7.2, 6.57], [6.69, 10.07, 2.05], [11.28, 4.4, 10.86], [4.58, 8.2, 6.35], [9.9, 2.82, 6.97], [0.08, 10.92, 9.65], [7.23, 4.81, 6.03], [0.93, 1.7, 4.05], [2.68, 9.18, 5.12], [1.38, 0.34, 0.14], [3.95, 10.48, 7.91], [11.26, 7.01, 0.75]], "Si": [[7.24, 6.43, 6.17], [1.76, 2.42, 2.84], [11.19, 0.47, 4.06], [7.9, 10.66, 2.99], [3.32, 9.14, 0.54], [8.58, 1.39, 10.1], [1.11, 7.31, 8.03], [5.41, 10.82, 7.1], [10.08, 10.38, 8.82], [6.79, 3.48, 5.11], [2.97, 4.84, 7.9], [4.27, 9.34, 5.18], [5.7, 7.31, 3.66], [1.21, 4.0, 0.45], [4.32, 9.7, 9.31], [10.6, 5.46, 9.82], [5.66, 0.98, 9.46], [1.36, 6.83, 1.35], [3.87, 3.34, 10.42], [6.37, 8.74, 1.23], [9.29, 2.3, 5.53]]}}, "density": {"method": "The volume that VASP's r²SCAN+rVV10 gave after the learned potential's quench.", "known_error": "It was 4% from the measured density (root mean square) in 45 oxide glasses and dense films.", "g_per_cm3": 3.24}, "thermal_conductivity": {"method": "Calculated by the harmonic theory of Allen and Feldman, in r²SCAN+rVV10 without spin, by our plane-wave PAW DFT code. That relaxed the cell's atoms again at its volume, to 0.003 eV/Å, and found its force constants by perturbation theory, at 500 eV and Γ. They were interpolated to 4×4×4 wavevectors, with the long-ranged forces of the Born charges. A mode's diffusivity sums its couplings to the others by the heat flux, and we gave that sum's delta function a Gaussian's standard deviation of 1.4 meV, which is four spacings of the lower half of the modes. The modes have Bose–Einstein statistics, and the structure is frozen at every temperature. Anharmonicity, the long free paths of sound waves, any electrons' heat and a film's interfaces are left out.", "known_error": "It usually reads low, and it failed its check on films. For about 55 bulk oxide glasses at room temperature, it gave a median 0.8 of the measured value, and 0.65 to 1.1 for eight in ten. About a quarter of those were measured as diffusivities, which we multiplied by our own heat capacities. For 19 oxide and nitride films the median was 0.8 too, but that range was 0.5 to 1.6, and it predicted the changes between one laboratory's films no better than assuming none. In–Zn and In–Ga–Zn oxides read 0.45 to 0.75, and no oxide of Hf or Zr could be checked. Other temperatures are nearly unchecked, and the cold values can be much lower still, as Si₃N₄'s was at 100 K.", "cautions": ["Some of these results are doubtful; see the notes after them."], "at_300_k_w_per_m_k": 0.611, "along_x_y_and_z_at_300_k_w_per_m_k": [0.596, 0.631, 0.607], "by_temperature_w_per_m_k": {"100 K": 0.347, "150 K": 0.447, "200 K": 0.518, "250 K": 0.571, "300 K": 0.611, "400 K": 0.669, "500 K": 0.706, "600 K": 0.73}, "notes_on_the_results": {"cautions": ["In this cell, some interpolated modes away from Γ are imaginary, and are left out."]}}, "dielectric_response": {"method": "Perturbation theory in r²SCAN+rVV10 by our DFT code, on a shifted 2×2×2 mesh, with the ions' part from the harmonic modes at Γ. One soft mode can dominate that part in a cell.", "known_error": "These weren't themselves checked against measurements. In 356 oxide cells both constants were a median 2% above those of a method in VASP, whose static constant erred by about 25% against measured oxides. That one was 1.6 to 1.8 times too high for five of nine films with much La or Zr, and only 0.4 to 0.6 of the four highest measured constants, those of Nb₂O₅, SrTa₂O₆, LaLuO₃ and a bismuth borate.", "electronic_dielectric_constant": 2.61, "static_dielectric_constant": 8.06, "mean_born_charges_e": {"B": 2.24, "La": 3.83, "O": -1.77, "Si": 3.26}}, "run_times": ["r²SCAN+rVV10 relaxation, perturbation theory with a field and Allen–Feldman sums in our DFT code (103 atoms): 468 s on 16 vCPUs (AMD EPYC)."]}